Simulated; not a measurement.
{"formula": "La6Ag5Sn", "space_group": "Immm", "property": "relaxed structure and formation energy", "method": {"name": "r²SCAN", "program": "dft", "known_error": "On alloys and other crystals with few anions or none in our tests, it missed measured formation enthalpies by 0.05 eV per atom and volumes by 1.5% on average. Its competing phases and elements may have used any of our builds. Put on one zero, their energies agreed within 0.13 meV per atom in nine of ten, but about one magnetic run in fifty ended in another state."}, "notes": ["A learned potential took the relaxation's first steps, and DFT finished it. No distortion of lower symmetry was looked for, except any that an order of spins or orbitals brings, so the crystal may be unstable against one.", "The values with spin–orbit coupling rest on a further run, with no atom moved. All the others leave it out.", "The hull is built from a list of measured and predicted phases of these elements, in the same method. Most of those were relaxed by a learned potential and then loosely by DFT, which in a few left the potential's cell as it was.", "In our tests the cohesive energies of 22 transition metals missed by 0.4 eV per atom on average, and a compound carries its elements' errors in proportion.", "The states at the Fermi level are averaged over about 0.1 eV.", "A label such as La1 counts that element's sites, in the structure's order.", "The formation energy is relative to double hcp La, fcc Ag and grey Sn.", "Our list of phases has no other structure of this formula, so none was compared.", "r²SCAN puts grey tin, the reference for Sn, about 0.1 eV per atom too far below white tin, the metal (against the real difference in Mehl et al., arXiv:2010.07168). So a metal's formation energy can be about 0.1 eV too high for each Sn atom, as our fit to measured intermetallics also finds, with a wide scatter. That changes its energy above the hull only where elemental Sn is a competing phase."], "structure": {"cell": {"a": 5.415, "b": 7.731, "c": 16.274}, "sites": [["La", "4g", 0, 0.2449, 0], ["La", "8l", 0, 0.253, 0.3309], ["Ag", "2b", 0, 0.5, 0.5], ["Ag", "4i", 0, 0, 0.1664], ["Ag", "4j", 0.5, 0, 0.3331], ["Sn", "2c", 0.5, 0.5, 0]], "relaxed_in": "r²SCAN", "before_relaxation": {"source": "a calculated one from the Alexandria database", "space_group": "Immm", "cell": {"a": 5.417, "b": 7.767, "c": 16.278}, "sites": [["La", "4g", 0, 0.2453, 0], ["La", "8l", 0, 0.2519, 0.3319], ["Ag", "2b", 0, 0.5, 0.5], ["Ag", "4i", 0, 0, 0.1672], ["Ag", "4j", 0.5, 0, 0.3345], ["Sn", "2c", 0.5, 0.5, 0]]}}, "values": {"formation_energy_eV_per_atom": -0.362, "energy_above_hull_meV_per_atom": 38, "cohesive_energy_eV_per_atom": 3.79, "band_gap_eV": 0.0, "states_at_fermi_level_per_eV_per_atom": 0.99, "unenhanced_sommerfeld_coefficient_mJ_per_K2_per_mol_of_atoms": 2.34, "density_g_per_cm3": 7.27, "volume_Å3_per_atom": 28.39, "magnetic_order": "none", "formation_energy_with_spin_orbit_eV_per_atom": -0.364, "band_gap_with_spin_orbit_eV": 0.0, "states_at_fermi_level_with_spin_orbit_per_eV_per_atom": 0.98, "dimensions_of_bonding": 3, "is_polar": false, "nearest_neighbours_Å": {"La–Ag": 3.28, "La–Sn": 3.35}, "neighbours": {"La1": "6 Ag (4 at 3.30 and 2 at 3.36 Å), 2 Sn at 3.35 Å and 6 La (1 at 3.79, 4 at 3.86 and 1 at 3.95 Å)", "La2": "7 Ag at 3.28 to 3.35 Å, 1 Sn at 3.38 Å and 6 La at 3.78 to 3.91 Å", "Ag1": "8 La (4 at 3.30 and 4 at 3.35 Å)", "Ag2": "8 La (2 at 3.30, 4 at 3.31 and 2 at 3.32 Å) [cube]", "Ag3": "8 La (2 at 3.28, 4 at 3.34 and 2 at 3.36 Å)", "Sn": "8 La (4 at 3.35 and 4 at 3.38 Å)"}, "shortest_distances_of_other_pairs_Å": {"Ag–Ag": 3.83, "Ag–Sn": 3.84}, "lowest_mixture_of_other_formulas": [{"formula": "LaAg", "space_group": "Pnma", "share_of_atoms": 0.722, "formation_energy_eV_per_atom": -0.268, "structure_is_by_analogy": true}, {"formula": "La4Sn3", "space_group": "I-43d", "share_of_atoms": 0.194, "formation_energy_eV_per_atom": -0.931, "structure_is_by_analogy": true}, {"formula": "LaAg2", "space_group": "Imma", "share_of_atoms": 0.083, "formation_energy_eV_per_atom": -0.3, "structure_is_from": "the Materials Project"}], "energy_above_that_mixture_meV_per_atom": 38}, "notes_on_the_results": {"notes": ["The relaxed crystal is itself among the listed phases, one from Alexandria.", "No lower state came from starting with parallel or opposed spins."]}, "run_times": {"relaxation_and_ground_state": ["The learned potential PET-MAD, first guess at the structure, which DFT may not use (12 atoms): 11 s on 4 vCPUs (AMD EPYC).", "r²SCAN single point, 11 runs: from 12 s (12 atoms, 120 k-points, light settings) to 3.0 min (24 atoms, 60 k-points, spin-polarised, light settings) on 4 vCPUs, summing to 13 min.", "r²SCAN relaxation (12 atoms, 135 k-points, 5 steps): 36 s on 4 vCPUs (Intel Xeon 6975P-C).", "r²SCAN single point with band energies (12 atoms, 135 k-points, bands at 110 k-points): 36 s on 4 vCPUs (Intel Xeon 6975P-C).", "r²SCAN single point with density of states (12 atoms, 72 k-points, 576-point k-mesh for the density of states): 73 s on 4 vCPUs (Intel Xeon Platinum 8259CL).", "r²SCAN+SOC single point with density of states (12 atoms, 72 k-points, 576-point k-mesh for the density of states): 76 s on 16 vCPUs (AMD EPYC).", "Together these used 82 vCPU-minutes."]}}